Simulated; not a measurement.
{"formula": "C4H6ClLiN2", "space_group": "Pca2_1", "property": "dielectric response", "method": {"name": "r²SCAN perturbation theory for the field, and r²SCAN+rVV10 finite displacements for the vibrations, at 0 K", "program": "dft", "known_error": "In our tests against measurements, in r²SCAN, electronic permittivities of main-group and closed-shell compounds were typically 4% too high (65 crystals), but no tested crystal was molecular or hydrogen-bonded."}, "notes": ["Harmonic stretches of bonds to H lie several per cent above the real ones.", "The indices and the reflectance, at normal incidence, hold well below the gap and above the vibrations, and the polarisability is by Clausius and Mossotti's relation. A single permittivity is a mean over directions, and the single index and the reflectance follow from the mean electronic permittivity. The principal indices are listed lowest first, and the birefringence is their spread.", "Tensors have x along a and y in the plane of a and b, and a Born tensor is that of the atom at its site's listed position, with a row for each direction of the field. An element's sites are numbered in the structure's order.", "The listed frequencies are harmonic, at Γ and transverse, with each degenerate set given once. Stability away from Γ wasn't calculated.", "The remaining notes are on the crystal's structure and ground state.", "The gap in r²SCAN+rVV10 is typically 20 to 30% too narrow, by our tests."], "structure": {"cell": {"a": 7.314, "b": 12.558, "c": 7.405}, "sites": [["Li", "4a", 0.0927, 0.2463, 0], ["C", "4a", 0.0432, 0.8801, 0.0411], ["C", "4a", 0.0481, 0.9942, 0.0242], ["C", "4a", 0.0826, 0.5476, 0.0289], ["C", "4a", 0.2288, 0.6219, -0.0008], ["N", "4a", 0.0535, 0.0856, 1.0103], ["N", "4a", 0.1517, 0.6804, 0.4777], ["H", "4a", -0.0303, 0.5884, 0.097], ["H", "4a", 0.0009, 0.8435, 0.9137], ["H", "4a", 0.0552, 0.1436, 0.6446], ["H", "4a", 0.0343, 0.5173, 0.8995], ["H", "4a", 0.1321, 0.4806, 0.1101], ["H", "4a", 0.1786, 0.8507, 0.0776], ["Cl", "4a", 0.22, 0.3035, 0.2688]], "relaxed_in": "r²SCAN+rVV10", "starting_structure": "a measured one from the Crystallography Open Database"}, "values": {"static_permittivity": null, "electronic_permittivity": 2.28, "ionic_permittivity": null, "refractive_index": 1.51, "principal_refractive_indices": [1.442, 1.502, 1.586], "birefringence": 0.143, "reflectance_below_the_gap": 0.041, "electronic_polarisability_Å3_per_formula_unit": 12.2, "static_permittivity_tensor": null, "electronic_permittivity_tensor": [[2.26, 0, 0], [0, 2.51, 0], [0, 0, 2.08]], "born_charges_e": [{"site": "Li", "mean": 1.07, "tensor": [[1.04, 0.02, 0.01], [-0.04, 1.11, -0.01], [-0.06, 0, 1.06]]}, {"site": "C1", "mean": -0.2, "tensor": [[-0.04, -0.14, -0.01], [-0.11, -0.51, 0], [0.01, 0, -0.05]]}, {"site": "C2", "mean": 0.4, "tensor": [[0.11, 0.1, -0.01], [0, 0.98, -0.09], [0, -0.09, 0.11]]}, {"site": "C3", "mean": -0.22, "tensor": [[-0.3, -0.1, 0.1], [-0.07, -0.29, 0.08], [0.11, 0.07, -0.06]]}, {"site": "C4", "mean": 0.44, "tensor": [[0.67, 0.44, -0.09], [0.45, 0.5, -0.1], [-0.13, -0.12, 0.17]]}, {"site": "N1", "mean": -0.66, "tensor": [[-0.48, -0.08, 0], [-0.03, -1.02, 0.05], [0.01, 0.05, -0.47]]}, {"site": "N2", "mean": -0.69, "tensor": [[-0.86, 0.24, -0.06], [0.27, -0.75, 0.03], [-0.08, 0.06, -0.47]]}, {"site": "H1", "mean": 0.2, "tensor": [[0.27, -0.16, -0.08], [-0.14, 0.12, 0.03], [-0.07, 0.05, 0.22]]}, {"site": "H2", "mean": 0.19, "tensor": [[0.22, 0.1, 0.05], [0.12, 0.22, 0.11], [0.06, 0.1, 0.13]]}, {"site": "H3", "mean": 0.19, "tensor": [[0.19, 0.1, 0], [0.14, 0.19, 0.07], [0.01, 0.05, 0.18]]}, {"site": "H4", "mean": 0.12, "tensor": [[0.13, -0.07, 0.02], [-0.07, 0.16, 0.01], [0.02, -0.01, 0.06]]}, {"site": "H5", "mean": 0.19, "tensor": [[0.05, -0.05, -0.02], [-0.09, 0.33, -0.09], [-0.01, -0.07, 0.18]]}, {"site": "H6", "mean": 0.13, "tensor": [[0.09, -0.03, -0.03], [-0.04, 0.16, 0.03], [-0.04, 0.01, 0.14]]}, {"site": "Cl", "mean": -1.16, "tensor": [[-1.09, -0.02, -0.09], [0.01, -1.2, 0.1], [-0.06, 0.09, -1.19]]}], "infrared_active_frequencies_cm-1": [18, 38, 48, 52, 54, 57, 64, 76, 77, 83, 84, 88, 88, 90, 95, 95, 101, 103, 103, 113, 113, 115, 121, 124, 134, 135, 135, 135, 140, 141, 142, 148, 151, 152, 156, 156, 161, 167, 174, 202, 208, 221, 383, 385, 388, 398, 398, 401, 405, 409, 411, 411, 411, 414, 415, 420, 421, 423, 424, 428, 433, 434, 444, 959, 959, 961, 965, 966, 966, 1023, 1023, 1027, 1042, 1044, 1046, 1046, 1047, 1051, 1054, 1057, 1066, 1382, 1389, 1390, 1391, 1398, 1406, 1426, 1429, 1433, 1434, 1435, 1438, 1440, 1441, 1444, 1445, 1448, 1454, 2318, 2320, 2326, 2327, 2329, 2331, 2980, 2984, 2986, 3013, 3014, 3015, 3051, 3051, 3058, 3081, 3082, 3084, 3115, 3115, 3115, 3124, 3125, 3127], "permittivity_that_each_adds": null, "other_optical_frequencies_cm-1": [36, 53, 60, 66, 74, 80, 94, 112, 113, 124, 135, 150, 151, 184, 211, 390, 402, 406, 414, 416, 422, 428, 959, 965, 1026, 1046, 1052, 1064, 1382, 1392, 1439, 1442, 1447, 1451, 2320, 2330, 2978, 3013, 3057, 3083, 3115, 3127], "highest_polar_longitudinal_frequency_cm-1": 3127}, "ground_state": {"method": "r²SCAN+rVV10", "program": "dft", "energy_above_hull_meV_per_atom": 210, "magnetic_order": "none"}, "notes_on_the_results": {"notes": ["The static permittivity is too unsure to count as a result. A polar vibration, at 38 cm⁻¹, is too near zero to tell whether the crystal would distort, since for such a vibration a real frequency under 56 cm⁻¹ can't be told from an imaginary one. As calculated, the static permittivity would be 3.71 along a, 4.06 along b and 4.59 along c, with a mean of 4.12. The polar vibrations' mean frequency, weighted by what each adds and taken over inverse squares, is only roughly 70 cm⁻¹. That leaves out those under 38 cm⁻¹, which together add only 0.05.", "The lowest optical vibration's kinetic energy is 44% N, 31% Cl and 14% C, and the highest one's 91% H.", "The remaining notes are on the crystal's structure and ground state.", "Its volume ends 8% smaller than in the measured structure from which it began. The calculation leaves out thermal and zero-point expansion."]}, "run_times": {"this_property": ["r²SCAN+rVV10 finite-difference Γ-point phonons with their ground state (56 atoms, 18 k-points): 6.9 min on 16 vCPUs (AMD EPYC).", "r²SCAN DFPT permittivity and Born charges with their ground state (56 atoms, 18 k-points, further k-points of its own for the field's response): 45 s on 16 vCPUs (Intel Xeon).", "Together these used 2.0 vCPU-hours."]}}